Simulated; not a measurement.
{"material": "P6/mmm ThNi₂(10-10) on I4₁/amd YSi₂(103)", "family": "joints between two conductors", "design": {"substrate": "YSi2", "film": "ThNi2", "fit": 1}, "method": "One abrupt interface between two stoichiometric slabs in vacuum, at 0 K, with the film strained to the substrate. Indices are on the axes of each space group's standard setting. Each crystal was relaxed beforehand in r²SCAN+rVV10 in VASP. The learned potential PET-MAD ranked its faces and endings, and with D3 chose the arrangement, and but for magnetic metals and some other magnets set the film's thinning and inner displacements and each slab's far face, which DFT holds as they are. r²SCAN+rVV10 in our DFT code (PAW, 480 eV, dipole correction) relaxed up to 6 Å on each side of the interface, and the same atoms of each slab alone, for up to three pairs of endings. The values are those of the pair with the highest work of separation less the cost of its two cuts, which is the potential's less what the bare slabs gain in DFT.", "check_against_measurements": {"summary": "The works were compared with published values for 30 pairs. The 6 pairs of solid elements, whose values rest on estimated surface energies, were 0.27 J/m² off (root mean square), but the 24 of a metal on a carbide, nitride or boride, mostly measured as liquid drops and then raised by 28% (the median by which the solid metals' calculated surface energies exceed their liquids' measured surface tensions), were 1.3 J/m² too high on average, and their differences hardly beat predicting none (1.15 against 1.26 J/m²). The work functions of 41 faces, nearly all of elements, were 0.31 eV off, and 0.11 eV too low on average. Works between other compounds, and the distance, are unchecked. About a fifth of the library was added after this comparison: most of its magnets, ordered alloys and semimetals, every crystal of over 24 atoms, and those with Pr, Nd or a noble gas.", "properties": {"work of separation": {"bar": "missed, with an error in a change of 1.18 J/m², against a bar of 0.45 and 1.44 for predicting no change", "least_change_taken_as_resolved": "1.45 J/m²"}, "contact potential": {"bar": "missed, with an error in a change of 0.41 eV, against a bar of 0.30 and 0.82 for predicting no change", "least_change_taken_as_resolved": "0.45 eV"}}}, "warnings": ["Nothing tests how far the two crystals would react in time, or whether this interface could be grown. Other faces, endings or oxygen contents can give very different values."], "caution": "Some of these results are doubtful; see the notes after them.", "substrate": {"formula": "YSi2", "space_group": "I4_1/amd", "lattice_lengths_A": [3.953, 3.953, 14.593], "face": "(103)", "cells_in_the_ending": 1, "outer_planes_before_relaxing": "Si, YSi at 0.8 Å, YSi at 1.6 Å, Si at 2.3 Å", "on_the_relaxed_bare_face": "each element's outermost atom lies at a depth of 0.0 Å for Si and 0.8 Å for Y", "bare_work_function_eV": 4.33}, "film": {"formula": "ThNi2", "space_group": "P6/mmm", "lattice_lengths_A": [4.066, 4.066, 3.759], "face": "(10-10)", "cells_in_the_ending": 1, "outer_planes_before_relaxing": "Ni, Ni at 1.2 Å, Th at 2.3 Å", "on_the_relaxed_bare_face": "each element's outermost atom lies at a depth of 0.0 Å for Ni and 1.4 Å for Th", "note": "The lattice lengths are the unstrained crystal's, and the bare levels the strained film's.", "bare_work_function_eV": 4.7}, "fit": "5 cells of ThNi₂(10-10) on 2 of YSi₂(103), with [1-210] along [010], in 74.3 Å² and 108 atoms; the film is strained by +0.1% and −2.8% in the plane and +2.7% along its normal", "values": {"work_of_separation_J_per_m2": 4.3, "shortest_distance_across_A": 2.18, "contact_potential_eV": 0.36}, "standard_errors": {}, "definitions": {"work_of_separation_J_per_m2": "The energy to part the interface into two relaxed slabs, with the film still strained.", "shortest_distance_across_A": "The shortest distance between an atom of the substrate and one of the film.", "contact_potential_eV": "The film's work function less the substrate's, on the bare faces that join."}, "search": ["the learned potential PET-MAD, with D3's dispersion, relaxed 30 placings of 3 pairs of endings, and has a work of separation of 4.36 J/m² for this one", "YSi₂ ends, before relaxing and in one cell of its face, in Si, YSi at 0.8 Å, YSi at 1.6 Å, Si at 2.3 Å", "ThNi₂ ends, before relaxing and in one cell of its face, in Ni, Ni at 1.2 Å, Th at 2.3 Å"], "other_endings": ["in the same DFT with ThNi₂ ending in Ni, Th at 1.2 Å, Ni at 2.3 Å, which ranks 0.52 J/m² behind: contact potential +0.07 eV and work of separation 3.68 J/m², with a bare work function of 4.41 eV for ThNi₂ and Ni–Si nearest across (its joined cell's furthest atom, of Si, moved 1.62 Å; less sure, for a rearranged joined cell)"], "bonding": "shortest distance across 2.18 Å (Ni–Si, the film's atom first); contacts within 1.17 times their covalent radii and 0.7 Å of both atoms' shortest: Ni–Si 36.3 per nm² at 2.18–2.73 Å, Ni–Y 12.1 per nm² at 2.65–3.05 Å", "structure": {"cell_A": [[3.953, 0.0, 0.0], [0.0, 18.804, 0.0], [0.0, 0.0, 38.4]], "symbols": "Si Si Y Y Si Si Si Si Y Y Si Si Si Si Y Y Si Si Si Si Y Y Si Si Si Si Y Y Si Si Si Si Y Y Si Si Si Si Y Y Si Si Si Si Y Y Si Si Th Ni Ni Th Ni Ni Th Ni Ni Th Ni Ni Th Ni Ni Th Ni Ni Th Ni Ni Th Ni Ni Th Ni Ni Th Ni Ni Th Ni Ni Th Ni Ni Th Ni Ni Th Ni Ni Th Ni Ni Th Ni Ni Th Ni Ni Th Ni Ni Th Ni Ni Th Ni Ni", "substrate_atoms": 48, "positions_from_the_learned_potential_A": [[3.95, 4.58, 6.89], [3.95, 8.68, 7.46], [1.97, 2.51, 7.74], [1.97, 6.44, 8.35], [1.98, 9.65, 8.29], [3.95, 4.23, 9.15], [3.95, 1.96, 9.92], [3.95, 5.99, 10.69], [3.95, 9.13, 10.67], [1.97, 3.79, 11.46], [1.97, 6.95, 11.43], [0.0, 1.56, 12.19], [1.98, 8.75, 12.93], [3.95, 3.3, 13.69], [3.95, 6.39, 13.64], [1.97, 1.09, 14.53], [1.97, 4.23, 14.44], [1.97, 8.03, 15.12], [1.97, 5.88, 16.05], [0.0, 0.72, 16.84], [3.95, 3.76, 16.63], [3.95, 7.66, 17.35], [0.0, 2.23, 19.01], [1.97, 5.63, 18.43], [1.97, 13.98, 6.89], [1.98, 18.08, 7.46], [3.95, 11.92, 7.74], [3.95, 15.84, 8.35], [0.0, 0.24, 8.29], [1.97, 13.63, 9.15], [1.97, 11.37, 9.92], [1.97, 15.39, 10.69], [1.97, 18.53, 10.67], [3.95, 13.19, 11.46], [3.95, 16.35, 11.43], [1.98, 10.96, 12.19], [-0.0, 18.15, 12.93], [1.98, 12.85, 13.73], [1.98, 15.93, 13.69], [3.95, 10.59, 14.39], [0.0, 13.85, 14.72], [0.0, 17.6, 15.26], [3.95, 15.24, 16.98], [1.97, 9.88, 16.42], [1.97, 12.73, 16.75], [1.98, 17.42, 17.45], [3.95, 10.69, 17.66], [3.95, 13.85, 18.9], [0.02, 6.49, 31.51], [1.99, 8.36, 30.87], [0.02, 8.37, 29.43], [1.99, 6.49, 28.15], [0.02, 8.36, 27.05], [1.99, 8.37, 25.8], [0.01, 6.49, 24.62], [2.0, 8.36, 23.47], [0.02, 8.32, 22.05], [2.0, 6.41, 21.33], [3.95, 9.2, 19.71], [1.97, 7.79, 19.27], [0.02, 10.25, 31.51], [1.99, 12.12, 30.87], [0.02, 12.13, 29.43], [1.99, 10.25, 28.15], [0.02, 12.12, 27.05], [1.99, 12.13, 25.8], [0.01, 10.25, 24.62], [1.99, 12.21, 23.47], [0.01, 12.21, 22.07], [1.98, 10.3, 21.35], [3.95, 11.77, 19.6], [1.97, 10.15, 18.59], [0.02, 14.01, 31.51], [1.99, 15.88, 30.87], [0.02, 15.89, 29.43], [1.99, 14.01, 28.15], [0.02, 15.88, 27.05], [1.99, 15.89, 25.8], [0.01, 14.01, 24.62], [1.99, 15.94, 23.44], [0.02, 15.89, 22.05], [1.98, 14.04, 21.18], [3.95, 16.12, 19.4], [1.98, 14.88, 18.27], [0.02, 17.77, 31.51], [1.99, 0.84, 30.87], [0.02, 0.85, 29.43], [1.99, 17.77, 28.15], [0.02, 0.84, 27.05], [1.99, 0.84, 25.8], [0.01, 17.77, 24.62], [1.98, 0.75, 23.35], [0.0, 0.77, 21.69], [1.99, 17.66, 21.0], [0.01, 0.0, 19.16], [1.98, 1.47, 17.62], [0.02, 2.73, 31.51], [1.99, 4.6, 30.87], [0.02, 4.61, 29.43], [1.99, 2.73, 28.15], [0.02, 4.6, 27.05], [1.99, 4.61, 25.8], [0.01, 2.73, 24.62], [1.98, 4.58, 23.47], [0.01, 4.57, 22.07], [1.98, 2.67, 21.34], [0.0, 4.75, 19.44], [1.98, 3.45, 18.87]], "relaxed_positions_A": [[3.95, 4.58, 6.89], [3.95, 8.68, 7.46], [1.97, 2.51, 7.74], [1.97, 6.44, 8.35], [1.98, 9.65, 8.29], [3.95, 4.23, 9.15], [3.95, 1.96, 9.92], [3.95, 5.99, 10.69], [3.95, 9.13, 10.67], [1.97, 3.79, 11.46], [1.97, 6.95, 11.43], [0.0, 1.56, 12.19], [1.98, 8.75, 12.93], [3.95, 3.27, 13.71], [3.95, 6.4, 13.64], [1.98, 1.07, 14.5], [1.98, 4.19, 14.48], [1.97, 7.99, 15.13], [1.97, 5.84, 16.11], [0.0, 0.69, 16.82], [3.95, 3.73, 16.68], [3.95, 7.63, 17.31], [0.01, 2.15, 19.2], [1.97, 5.58, 18.52], [1.97, 13.98, 6.89], [1.98, 18.08, 7.46], [3.95, 11.92, 7.74], [3.95, 15.84, 8.35], [0.0, 0.24, 8.29], [1.97, 13.63, 9.15], [1.97, 11.37, 9.92], [1.97, 15.39, 10.69], [1.97, 18.53, 10.67], [3.95, 13.19, 11.46], [3.95, 16.35, 11.43], [1.98, 10.96, 12.19], [0.0, 18.15, 12.93], [1.98, 12.83, 13.76], [1.98, 15.92, 13.64], [3.95, 10.58, 14.39], [-0.0, 13.82, 14.78], [0.0, 17.55, 15.23], [3.96, 15.17, 17.41], [1.97, 9.86, 16.4], [1.98, 12.78, 16.85], [1.98, 17.31, 17.41], [3.95, 10.63, 17.53], [3.96, 13.75, 19.34], [0.02, 6.92, 31.59], [2.0, 8.79, 30.95], [0.02, 8.8, 29.51], [1.99, 6.91, 28.23], [0.02, 8.79, 27.14], [2.0, 8.79, 25.88], [0.02, 6.92, 24.7], [2.0, 8.78, 23.57], [0.03, 8.73, 22.22], [2.02, 6.78, 21.39], [3.95, 9.12, 19.81], [1.96, 7.77, 19.2], [0.02, 10.68, 31.59], [2.0, 12.55, 30.95], [0.02, 12.56, 29.51], [1.99, 10.67, 28.23], [0.02, 12.55, 27.14], [2.0, 12.55, 25.88], [0.02, 10.68, 24.7], [1.99, 12.56, 23.47], [0.01, 12.65, 21.75], [1.98, 10.64, 21.32], [3.95, 11.58, 19.5], [1.97, 10.08, 18.59], [0.02, 14.44, 31.59], [2.0, 16.31, 30.95], [0.02, 16.32, 29.51], [1.99, 14.44, 28.23], [0.02, 16.31, 27.14], [2.0, 16.32, 25.88], [0.02, 14.44, 24.7], [1.99, 16.48, 23.55], [0.01, 16.45, 22.18], [1.98, 14.57, 21.46], [3.96, 16.16, 19.63], [1.98, 14.77, 18.59], [0.02, 18.2, 31.59], [2.0, 1.27, 30.95], [0.02, 1.28, 29.51], [1.99, 18.2, 28.23], [0.02, 1.27, 27.14], [2.0, 1.27, 25.88], [0.02, 18.2, 24.7], [1.99, 1.11, 23.38], [0.01, 1.16, 21.51], [1.98, 18.07, 20.89], [0.0, -0.08, 19.03], [1.98, 1.35, 17.71], [0.02, 3.16, 31.59], [2.0, 5.03, 30.95], [0.02, 5.04, 29.51], [1.99, 3.15, 28.23], [0.02, 5.03, 27.14], [2.0, 5.03, 25.88], [0.02, 3.15, 24.7], [2.0, 5.04, 23.56], [0.02, 4.96, 22.1], [1.99, 3.1, 21.45], [0.0, 4.79, 19.54], [1.98, 3.39, 18.86]], "largest_force_eV_per_A": 0.032}, "notes_on_the_results": {"warnings": ["The joined cell has rearranged, moving an atom of Si in YSi₂ by 2.6 Å and an atom of Ni in ThNi₂ by 2.5 Å, and another search could end elsewhere.", "The crystals have begun to react or mix, and the values include that. These atoms have lost at least half of their shortest bonds to their own crystal, and are bonded to the other: 1 Si of YSi₂ (from Si to Ni).", "Alone, the slab of ThNi₂ has rearranged, moving an atom of Ni by 1.7 Å. Its bare levels are that slab's, and the work is measured against it."]}, "run_times": ["structure search with the learned potential PET-MAD and D3 (108 atoms): 173 s on 16 vCPUs (Intel Xeon).", "r²SCAN+rVV10 relaxation of a slab in our DFT code, 5 runs (48 to 108 atoms): 85 to 973 s each on 16 vCPUs (Intel Xeon).", "r²SCAN+rVV10 single point of a slab in our DFT code, 5 runs (48 to 108 atoms): 45 to 286 s each on 16 vCPUs (AMD EPYC, Intel Xeon)."]}